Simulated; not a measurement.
{"formula": "Sc4BiSb2", "space_group": "I-42d", "property": "Bader charges", "method": {"name": "r²SCAN, with Bader's analysis of the density", "program": "our DFT code", "known_error": "In our tests on over 100 crystals, our DFT code's and VASP's mean charges of an element differed by 0.01 e in the median, and by about 0.3 e at most, in perchlorates, where our DFT code's match a calculation with all the electrons."}, "notes": ["A Bader charge is not an oxidation state: in a salt it's usually smaller, and in an alloy it also counts how the atoms share the space.", "Our own script averages the atoms' charges, and gives any maximum of the density on a bond between two like atoms of a non-metal or metalloid to those atoms.", "Electrons between the atoms, as in an electride, count as an atom's unless the density has a maximum there.", "The values leave out spin–orbit coupling.", "The remaining notes are on the crystal's structure and ground state.", "r²SCAN can give a metal moments that are too large, or that the real one lacks, and can choose the wrong order."], "structure": {"cell": {"a": 8.782, "c": 8.779}, "sites": [["Sc", "16e", 0.0799, 0.1694, 0.3014], ["Bi", "4a", 0, 0, 0], ["Sb", "8d", 0.373, 0.25, 0.125]], "relaxed_in": "r²SCAN", "starting_structure": "a calculated one from the Alexandria database"}, "values": {"mean_charges_e": {"Sc": 1.39, "Bi": -1.75, "Sb": -1.9}, "mean_basin_volumes_Å3": {"Sc": 13.4, "Bi": 39.3, "Sb": 38.2}}, "ground_state": {"method": "r²SCAN", "program": "our DFT code", "energy_above_hull_meV_per_atom": 32, "magnetic_order": "ferromagnetic"}, "run_times": {"this_property": ["Our DFT code, r²SCAN single point with Bader charges (14 atoms, 256 k-points, spin-polarised): 44 s on 16 vCPUs (AMD EPYC)."]}}